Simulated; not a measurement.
{"formula": "SrGaAlTe4", "space_group": "P4/nbm", "property": "orbital make-up of the electronic states", "method": {"name": "r²SCAN+rVV10, with Löwdin's projections of the states", "program": "our DFT code", "known_error": "In our tests on 61 crystals, our DFT code and VASP agreed within 0.05 eV on a centre and 1 point on a share nine times in ten, but another choice of orbitals often changes a share by 10 to 60% of itself, and typically moves a centre by 0.1 eV, or by 0.3 for an early metal's d and 0.7 for a metal's p."}, "notes": ["Our DFT code projects the states on free atoms' orbitals, made orthogonal by Löwdin's method, and our own script averages over energy, so counts and shares are approximate.", "A shell's centre is the mean energy of the middle 80% of its filled states, over all its element's atoms, and its marks are the means around their 10% and 90% points. Its count includes its share of the bonds, so a formally empty shell has one too.", "Energies are from the valence-band top, and states are counted down to −17 eV. A shell may have gaps between its marks, so its centre is a mean and needn't be a level. Weight in a distant band can pull a mark far out, and the centre too.", "The shares of the highest filled and the lowest empty state are means over any states that are degenerate with them. Those within 0.3 eV can differ, since a flatter band nearby can outweigh that state.", "The rest of the states lies in shells that aren't named, such as most elements' outer s, or in no orbital, as between the atoms. Most metals' empty p shells aren't projected on, so their neighbours' counts and shares take in part of that weight.", "The empty d shell of Sr is projected on for the shares, and not for the counts.", "The d shell of Sr is wide enough to take in part of the neighbours' states, so its weight in the filled states can be too high.", "These states are calculated without spin–orbit coupling, which would split Te 5p.", "The remaining notes are on the crystal's structure and ground state.", "Without spin–orbit coupling, a narrow gap in r²SCAN+rVV10 of a compound of Sb, Te, Hg or Tl can be too wide as well as too narrow.", "With spin–orbit coupling a gap in r²SCAN+rVV10 is usually too narrow, so it needn't be nearer the real one than the gap without."], "values": {"filled_shells": {"Ga 4s": {"electrons_per_atom": 1.1, "centre_eV": -6.54, "lower_mark_eV": -11.6, "upper_mark_eV": -3.8}, "Ga 4p": {"electrons_per_atom": 1.9, "centre_eV": null, "lower_mark_eV": null, "upper_mark_eV": -1.2}, "Al 3p": {"electrons_per_atom": 1.8, "centre_eV": null, "lower_mark_eV": null, "upper_mark_eV": -1.3}, "Te 5s": {"electrons_per_atom": 1.7, "centre_eV": -10.43, "lower_mark_eV": -11.5, "upper_mark_eV": -6.3}, "Te 5p": {"electrons_per_atom": 4.6, "centre_eV": -1.89, "lower_mark_eV": -4.5, "upper_mark_eV": -0.6}}, "shares_within_0.3_eV_of_the_valence_band_top_percent": {"Te 5p": 91, "Ga 4p": 3, "Sr 4d": 2, "Al 3p": 1, "Te 5s": 1, "the rest": 2}, "shares_within_0.3_eV_of_the_conduction_band_bottom_percent": {"Te 5p": 35, "Ga 4s": 30, "Sr 4d": 11, "Ga 4p": 1, "Al 3p": 1, "the rest": 22}, "shares_of_the_highest_filled_state_percent": {"Te 5p": 94, "Sr 4d": 2, "Ga 4p": 1, "Te 5s": 1, "the rest": 1}, "shares_of_the_lowest_empty_state_percent": {"Te 5p": 33, "Ga 4s": 32, "Sr 4d": 12, "the rest": 23}}, "structure": {"origin_choice": 2, "cell": {"a": 8.263, "c": 6.711}, "sites": [["Sr", "2a", 0.25, 0.25, 0], ["Ga", "2c", 0.75, 0.25, 0], ["Al", "2d", 0.75, 0.25, 0.5], ["Te", "8m", 0.076, 0.924, 0.2503]], "relaxed_in": "r²SCAN+rVV10", "starting_structure": "a calculated one, made by putting other elements into a structure from the Materials Project or the Crystallography Open Database and relaxing it with the learned potential PET-OMat"}, "ground_state": {"method": "r²SCAN+rVV10", "program": "our DFT code", "energy_above_hull_meV_per_atom": 1, "magnetic_order": "none"}, "notes_on_the_results": {"notes": ["Part of Ga 4p lies far down, among the s bands, which pull its lower mark down to −10.7 eV, and can pull its centre too, which comes out at −4.59 eV, so neither is given as a value.", "Part of Al 3p lies far down, among the s bands, which pull its lower mark down to −10.8 eV, and can pull its centre too, which comes out at −4.91 eV, so neither is given as a value."]}, "run_times": {"this_property": ["Our DFT code, r²SCAN+rVV10 single point with density of states, 2 runs (14 atoms, 36 k-points, 441-point k-mesh for the density of states): 26 to 28 s each on 16 vCPUs (AMD EPYC).", "Of these, the runs added for the analysis of the shells (methods run: r²SCAN+rVV10) used 7.5 vCPU-minutes.", "Of these, the runs added for the analysis of the band edges (methods run: r²SCAN+rVV10) used 6.9 vCPU-minutes.", "A calculation may also rest on runs that weren't added for it."]}}